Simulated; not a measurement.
{"formula": "V6Si5", "space_group": "Ibam", "property": "surface energy and work function", "of": {"face": "(1 1 0)", "termination": "Si, with Si at 0.40 Å and Si at 0.86 Å beneath it as cut"}, "method": {"name": "r²SCAN on a slab", "program": "dft", "known_error": "In our r²SCAN tests on four faces of Fe and Ni, work functions were 0.25 to 1.0 eV too low, and Fe's mean surface energy matched measurement; other magnets' are untested."}, "notes": ["The surface stress is rough: in our test on one face of a metal, it went from 0.8 to 1.9 N/m with the mesh and the thickness.", "The moments are sizes, for each element's outermost atoms, however deep those lie. Each is within a sphere whose radius is about 0.4 of its atom's shortest bond, so a change in that bond at the face changes the value by that alone.", "The cut breaks 33.2 V–Si (2.42 to 2.65 Å), 19.0 V–V (2.95 to 3.19 Å) and 4.7 Si–Si (2.42 Å) bonds per nm², for the two new faces together.", "The slab is bare and stoichiometric. A learned potential (PET-OMat) chose its cut and starting positions, from which r²SCAN relaxed it. A reconstruction may have been missed, and no other thickness was tried.", "The remaining notes are on the crystal's structure and ground state.", "r²SCAN can give a metal moments that are too large, or that the real one lacks, and can choose the wrong order."], "caution": "Some of these results are doubtful; see the notes after them.", "structure": {"cell": {"a": 7.461, "b": 15.864, "c": 4.806}, "sites": [["V", "8g", 0, 0.3107, 0.25], ["V", "8j", 0.1161, 0.1429, 0], ["V", "8j", 0.2466, 0.4349, 0], ["Si", "4a", 0, 0, 0.25], ["Si", "8j", 0.0898, 0.5635, 0], ["Si", "8j", 0.2013, 0.7862, 0]], "relaxed_in": "r²SCAN", "starting_structure": "a measured one from the Crystallography Open Database", "slab": {"atoms": 44, "thickness_A": 13.5, "surface_cell": {"a": 4.81, "b": 9.09, "gamma": 74.7}}}, "values": {"surface_energy_J_per_m2": 2.4, "work_function_eV": 4.89, "tensile_surface_stress_averaged_over_directions_N_per_m": 3.2, "outer_atoms_move_out_from_slab_middle_A": {"Si": -0.02}, "moment_within_spheres_of_topmost_atoms_μB": {"V": {"least": 0.36, "greatest": 0.7}}, "their_moment_within_spheres_in_the_crystal_μB": {"V": 0.1}}, "ground_state": {"method": "r²SCAN", "program": "dft", "energy_above_hull_meV_per_atom": 6, "magnetic_order": "ferrimagnetic"}, "notes_on_the_results": {"notes": ["The slab was started in the crystal's magnetic order, and no other was tried, but the spins of some V atoms near a face turned over."]}, "run_times": {"this_property": ["The learned potential PET-OMat, first guess at the structure, which DFT may not use (22 atoms): 8 s on 4 vCPUs (AMD EPYC).", "The learned potential PET-OMat, screening and relaxations of candidate slabs, 4 runs: from 36 s (at most 96 atoms, 1 face) to 3.0 min (at most 96 atoms, 12 faces) on 16 vCPUs (Intel Xeon), summing to 6.6 min.", "r²SCAN relaxation in a fixed cell, 2 runs (spin-polarised, cell with vacuum): 8.2 min (44 atoms, 40 k-points, 4 steps) and 28 min (88 atoms, 24 k-points, 5 steps) on 16 vCPUs (AMD EPYC).", "r²SCAN relaxation in a fixed cell, 2 runs (spin-polarised, cell with vacuum): 50 min (44 atoms, 32 k-points, 5 steps) and 1.9 h (66 atoms, 20 k-points, 7 steps) on 32 vCPUs.", "r²SCAN single point, 6 runs (spin-polarised): from 4.4 min (22 atoms, 720 k-points) to 32 min (66 atoms, 48 k-points, cell with vacuum) on 16 vCPUs, summing to 72 min.", "r²SCAN single point, 2 runs (spin-polarised): 16 min (88 atoms, 48 k-points, cell with vacuum) and 17 min (44 atoms, 432 k-points) on 32 vCPUs.", "r²SCAN relaxation in a fixed cell, with its SCF unconverged, 2 runs (spin-polarised, cell with vacuum): 11 min (44 atoms, 32 k-points) and 14 min (66 atoms, 20 k-points) on 16 vCPUs (AMD EPYC).", "Together these used 141 vCPU-hours.", "These runs were for 4 cuts of its faces together."]}}